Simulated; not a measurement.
{"formula": "MgZnSe2", "space_group": "P-4m2", "property": "a dopant's or impurity's charge states, levels and formation energy", "of": {"defect": "interstitial Si"}, "series": ["Guests between the atoms in MgZnSe2 (P-4m2)", "Si between the atoms in different crystals"], "results": {"r²SCAN+rVV10": {"method": {"name": "r²SCAN+rVV10 supercell at one k-point, searched from several starting structures in PBEsol, corrected for its size, and set against HSE06's band edges, with the energies of the states that are stable or nearly so from a larger supercell of 96 atoms", "program": "VASP 6.6.1 for the supercells and the alignment of the band edges, and our DFT code for the host's permittivities, gap in HSE06 and competing phases, with our own scripts for the search, the relaxations and the size correction", "known_error": "As it's run here, against 10 measured levels of interstitials (all in Si or Ge), this method was 0.08 eV off on average, or 7% of the gap (18% at worst), where guessing mid-gap is 27% off. Any that it didn't find in the gap (2) count as at its edge. That passed our mark. The tests of the method as it's run here weren't blind: the calculation, and our rules for which values count, were refined after results on those cases had been seen, though nothing was fitted to them. Formation energies were checked only for 8 interstitial 3d metals in Si, and were 0.43 eV (16%) from measured ones on average, and mostly too low.", "formation_energies": "They are VASP's, all lowered by 0.03 eV, which is our DFT code's difference from it on single points at a charge of +1, each with its own elements. That is because VASP's PAW files here are lighter."}, "values": {"host_band_gap_in_HSE06_eV": 2.94, "stable_charges": [4, 2, 1, 0, -2], "further_charges_may_be_stable": true, "transition_levels": [{"charges": "+4/+2", "above_valence_band_eV": 0.76, "below_conduction_band_eV": 2.18}, {"charges": "+2/+1", "above_valence_band_eV": 1.41, "below_conduction_band_eV": 1.53}, {"charges": "+1/0", "above_valence_band_eV": 1.58, "below_conduction_band_eV": 1.36}, {"charges": "0/-2", "above_valence_band_eV": 2.82, "below_conduction_band_eV": 0.12}], "formation_energy_with_fermi_level_at_valence_band_top_eV": {"+4": -0.92, "+3": 0.08, "+2": 0.59, "+1": 2.01, "0": 3.59, "-1": 6.43, "-2": 9.23}, "formation_energy_with_fermi_level_in_mid_gap_eV": 3.48, "growth_for_these_energies": {"favours_the_defect": "most", "chemical_potentials_from_elements_at_0_K_eV": {"Si": 0.0}, "in_equilibrium_with": ["elemental Si"]}, "unpaired_electrons": {"+4": 0, "+2": 0, "+1": 1, "0": 0, "-2": 0}}, "bader_charges": {"method": "Bader's partition of r²SCAN+rVV10's density in our DFT code, on VASP's structures and spins, in units of e. They are usually much smaller than formal charges.", "by_the_cell's_charge": {"+4": {"guest": 2.15, "nearest_neighbours": [{"element": "Se", "count": 4, "mean_charge": -1.17, "in_the_perfect_crystal": -1.25}]}, "+2": {"guest": 0.64, "nearest_neighbours": [{"element": "Mg", "count": 2, "mean_charge": 1.65, "in_the_perfect_crystal": 1.64}, {"element": "Zn", "count": 2, "mean_charge": 0.82, "in_the_perfect_crystal": 0.85}, {"element": "Se", "count": 4, "mean_charge": -1.14, "in_the_perfect_crystal": -1.25}]}, "+1": {"guest": 0.55, "nearest_neighbours": [{"element": "Zn", "count": 1, "mean_charge": 0.62, "in_the_perfect_crystal": 0.85}, {"element": "Se", "count": 2, "mean_charge": -1.25, "in_the_perfect_crystal": -1.25}]}, "0": {"guest": 0.28, "nearest_neighbours": [{"element": "Mg", "count": 1, "mean_charge": 1.65, "in_the_perfect_crystal": 1.64}, {"element": "Zn", "count": 1, "mean_charge": 0.46, "in_the_perfect_crystal": 0.85}, {"element": "Se", "count": 2, "mean_charge": -1.28, "in_the_perfect_crystal": -1.25}]}, "−2": {"guest": -0.57, "nearest_neighbours": [{"element": "Mg", "count": 2, "mean_charge": 1.65, "in_the_perfect_crystal": 1.64}, {"element": "Zn", "count": 2, "mean_charge": 0.53, "in_the_perfect_crystal": 0.85}, {"element": "Se", "count": 1, "mean_charge": -1.27, "in_the_perfect_crystal": -1.25}]}}}, "second_code": {"method": "Our DFT code repeated the stable states in r²SCAN+rVV10 as single points on VASP's structures and spins, with its own PAW files and its own energies of the elements. It then searched each for a lower electronic state, with the spin free and the atoms held. The structures, the band edges, any change in a larger supercell and any hydrogen-like estimate are taken from the first calculation, so those aren't checked.", "levels_above_valence_band": {"(+4/+2)": {"VASP_eV": 0.76, "dft_eV": 0.76, "difference_as_percent_of_the_gap": 0.1}, "(+2/+1)": {"VASP_eV": 1.41, "dft_eV": 1.43, "difference_as_percent_of_the_gap": 0.6}, "(+1/0)": {"VASP_eV": 1.58, "dft_eV": 1.59, "difference_as_percent_of_the_gap": 0.1}, "(0/−2)": {"VASP_eV": 2.82, "dft_eV": 2.83, "difference_as_percent_of_the_gap": 0.3}}, "formation_energy_from_the_elements_in_mid_gap": {"VASP_eV": 3.51, "dft_eV": 3.48, "difference_as_percent": -0.9}, "search_by_charge": {"+4": "It found no state more than 0.05 eV lower.", "+2": "It found no state more than 0.05 eV lower.", "+1": "It found no state more than 0.05 eV lower.", "0": "It found no state more than 0.05 eV lower.", "−2": "It found no state more than 0.05 eV lower."}}, "g0w0": {"method": "Our DFT code ran G₀W₀ from r²SCAN, without spin–orbit coupling, on the host's own cell, with a k-mesh of 4×4×3, and on the defect's closed shells, with the supercell's 48 sites and one k-point. A closed shell's quasiparticle gives the level with the atoms held, and our own code corrects that for the cell's size, taking its charge as a point. VASP's energy of the relaxation that follows is added where an electron leaves, and subtracted where one arrives. A level that takes several electrons at once is the mean of its steps. These levels weren't converged in the cell's size or checked against measurements, and a d or f level can depend strongly on the functional from which G₀W₀ starts.", "host's_gap_eV": 3.52, "levels": {"(+4/+2)": {"r²SCAN+rVV10's_level_as_percent_of_HSE06's_gap": 26, "G₀W₀'s_level_above_its_valence_band_eV": 0.98, "as_percent_of_its_gap": 28, "steps": [{"from_charge": 4, "to_charge": 3, "G₀W₀'s_level_with_the_atoms_held_eV": 2.13, "r²SCAN+rVV10's_relaxation_energy_eV": 0.75, "change_in_a_larger_supercell_eV": -0.04}, {"from_charge": 2, "to_charge": 3, "G₀W₀'s_level_with_the_atoms_held_eV": -0.69, "r²SCAN+rVV10's_relaxation_energy_eV": 1.27, "change_in_a_larger_supercell_eV": 0.03, "doubt": "The guest has a host atom's site at a charge of +3 but not at +2, so this relaxation energy includes that rearrangement."}]}, "(+2/+1)": {"r²SCAN+rVV10's_level_as_percent_of_HSE06's_gap": 48, "G₀W₀'s_level_above_its_valence_band_eV": 1.8, "as_percent_of_its_gap": 51, "steps": [{"from_charge": 2, "to_charge": 1, "G₀W₀'s_level_with_the_atoms_held_eV": 3.07, "r²SCAN+rVV10's_relaxation_energy_eV": 1.27}]}, "(+1/0)": {"r²SCAN+rVV10's_level_as_percent_of_HSE06's_gap": 54, "G₀W₀'s_level_above_its_valence_band_eV": 1.89, "as_percent_of_its_gap": 54, "steps": [{"from_charge": 0, "to_charge": 1, "G₀W₀'s_level_with_the_atoms_held_eV": 1.33, "r²SCAN+rVV10's_relaxation_energy_eV": 0.59, "change_in_a_larger_supercell_eV": -0.03}]}, "(0/−2)": {"r²SCAN+rVV10's_level_as_percent_of_HSE06's_gap": 96, "G₀W₀'s_level_above_its_valence_band_eV": 3.27, "as_percent_of_its_gap": 93, "steps": [{"from_charge": 0, "to_charge": -1, "G₀W₀'s_level_with_the_atoms_held_eV": 4.32, "r²SCAN+rVV10's_relaxation_energy_eV": 0.95, "change_in_a_larger_supercell_eV": -0.02}, {"from_charge": -2, "to_charge": -1, "G₀W₀'s_level_with_the_atoms_held_eV": 2.58, "r²SCAN+rVV10's_relaxation_energy_eV": 0.66, "change_in_a_larger_supercell_eV": -0.07}]}}}}, "HSE06": {"method": {"name": "HSE06 supercell at one k-point, with the atoms relaxed from where r²SCAN+rVV10 left them after a search in PBEsol, and corrected for its size, with r²SCAN+rVV10's changes of energy in a larger supercell of 96 atoms", "program": "Our DFT code, after the semilocal runs in VASP 6.6.1, with our own scripts for the search, the relaxations and the size correction", "known_error": "As it's run here, against 9 measured levels of interstitials (all in Si or Ge), this method was 0.13 eV off on average, or 12% of the gap (28% at worst), where guessing mid-gap is 26% off. Any that it didn't find in the gap (2) count as at its edge. That missed our pass mark, since it lacked over a fifth of the levels. It gave no value for 1 more. The tests of the method as it's run here weren't blind: the calculation, and our rules for which values count, were refined after results on those cases had been seen, though nothing was fitted to them."}, "values": {"host_band_gap_eV": 2.94, "stable_charges": [4, 2, 1, 0, -2], "further_charges_may_be_stable": true, "transition_levels": [{"charges": "+4/+2", "above_valence_band_eV": 0.8, "below_conduction_band_eV": 2.14}, {"charges": "+2/+1", "above_valence_band_eV": 1.59, "below_conduction_band_eV": 1.35}, {"charges": "+1/0", "above_valence_band_eV": 1.6, "below_conduction_band_eV": 1.34}, {"charges": "0/-2", "above_valence_band_eV": 2.89, "below_conduction_band_eV": 0.05}], "capture_of_a_carrier": {"charge_before": 1, "captures": "hole", "zero_phonon_line_eV": 1.59, "relaxation_energy_eV": 1.18, "mean_phonon_energy_meV": 18, "huang_rhys_factor": 65.4, "classical_barrier_to_nonradiative_capture_eV": 0.03, "emission_peak_if_radiative_eV": null, "emission_width_at_300_K_eV": null}}}, "DD-RSH-CAM": {"method": {"name": "DD-RSH-CAM supercell at one k-point, with the atoms relaxed from where r²SCAN+rVV10 left them after a search in PBEsol, and corrected for its size, with r²SCAN+rVV10's changes of energy in a larger supercell of 96 atoms", "program": "Our DFT code, after the semilocal runs in VASP 6.6.1, with our own scripts for the search, the relaxations and the size correction", "known_error": "As it's run here, against 9 measured levels of interstitials (all in Si or Ge), this method was 0.23 eV off on average, or 20% of the gap (54% at worst), and mostly too high, where guessing mid-gap is 26% off. Any that it didn't find in the gap (2) count as at its edge. That missed our pass mark, since it lacked over a fifth of the levels. It gave no value for 1 more. The tests of the method as it's run here weren't blind: the calculation, and our rules for which values count, were refined after results on those cases had been seen, though nothing was fitted to them."}, "values": {"host_band_gap_eV": 3.75, "stable_charges": [4, 2, 1, 0, -2], "further_charges_may_be_stable": true, "transition_levels": [{"charges": "+4/+2", "above_valence_band_eV": 1.23, "below_conduction_band_eV": 2.52}, {"charges": "+2/+1", "above_valence_band_eV": 2.09, "below_conduction_band_eV": 1.66}, {"charges": "+1/0", "above_valence_band_eV": 2.09, "below_conduction_band_eV": 1.66}, {"charges": "0/-2", "above_valence_band_eV": 3.38, "below_conduction_band_eV": 0.37}], "capture_of_a_carrier": {"charge_before": 1, "captures": "hole", "zero_phonon_line_eV": 2.09, "relaxation_energy_eV": 1.29, "mean_phonon_energy_meV": 18, "huang_rhys_factor": 69.9, "classical_barrier_to_nonradiative_capture_eV": 0.12, "emission_peak_if_radiative_eV": 0.8, "emission_width_at_300_K_eV": 0.62}}}}, "agreement": "The functionals r²SCAN+rVV10, HSE06 and DD-RSH-CAM agree that this defect can turn positive (a donor level) or negative (an acceptor level), and that it is stable at a charge of +4, +2, +1, 0 and −2. A level counts here however deep it is, and needn't dope the crystal. Further charges may be stable in each. Of the levels that can be compared, (+2/+1) differs most: r²SCAN+rVV10, HSE06 and DD-RSH-CAM put it 48%, 54% and 56% of the way up their gaps, and differ by 8% of the gap. These results aren't independent: the hybrids start from r²SCAN+rVV10's structures and spins, or from each other's, and try no other charge, and r²SCAN+rVV10 takes HSE06's band edges.", "formation_energy_from_the_elements_in_mid_gap": {"about": "The guest comes from its element at 0 K, and any atom that it replaces returns to its own, so no compound limits their chemical potentials. The Fermi level is in the middle of HSE06's gap, and each method has its own lowest charge there. The elements have r²SCAN's structures and magnetic orders in each method, but for weak moments and moves worth under 0.05 eV, and any change that r²SCAN found in a larger supercell is added in each. Unless it's noted otherwise, the r²SCAN and rev-vdW-DF2 values are VASP's, shifted by our DFT code's difference from it on single points in r²SCAN. The HSE06 value comes from the same code and supercells as its levels, with no dispersion forces. The rev-vdW-DF2 value comes from single points in VASP on r²SCAN's structures and spins, at each charge within 0.5 eV of the lowest in r²SCAN. HSE06's and rev-vdW-DF2's formation energies haven't been checked against measurements. The charge in mid-gap is +1 in r²SCAN+rVV10, +2 in HSE06, +2 in rev-vdW-DF2.", "r²SCAN+rVV10": {"program": "VASP, shifted towards our DFT code", "charge": 1, "energy_eV": 3.48}, "HSE06": {"program": "our DFT code", "charge": 2, "energy_eV": 3.51, "by_charge_with_fermi_level_at_valence_band_top_eV": {"+4": -1.03, "+2": 0.57, "+1": 2.16, "0": 3.76, "−2": 9.55}}, "rev-vdW-DF2": {"program": "VASP, shifted towards our DFT code", "charge": 2, "energy_eV": 3.1}, "agreement": {"on_the_sign": "they agree", "spread_eV": 0.41, "spread_as_percent_of_the_mean_size": 12}}, "explaining_quantities": {"about": "These are for the first supercell, and the charges that came out stable, except those whose energy is only an estimate. Each functional relaxes from the last one's structure, and stops once it's predicted to gain under 8 meV more (16 in r²SCAN, after its first step), so distances may be a few hundredths of an Å off its own minimum, or still the last one's. One k-point can split bonds that should be equal, by as much as 6% for a soft centre in a narrow gap, and so a splitting of that size doesn't show a real distortion. A guest's move off its site may be false too. Orbitals are Kohn–Sham ones at the supercell's one k-point, which misses the band edges, and count from that functional's own valence-band top with no correction for the cell's charge, so they aren't transition levels. The nearest atoms needn't all be bonded.", "host_band_edges_on_r²SCAN+rVV10's_structure_with_the_mean_potentials_aligned": {"r²SCAN+rVV10": {"valence_band_top_eV": 0.0, "conduction_band_bottom_eV": 2.42}, "HSE06": {"valence_band_top_eV": -0.35, "conduction_band_bottom_eV": 2.6}}, "host_static_permittivity_in_r²SCAN_principal_values": [7.8, 8.1, 8.1], "r²SCAN+rVV10": {"moments_and_shares": "within VASP's atomic spheres", "by_charge": {"+4": {"nearest_atoms_Å": {"Se": [2.29, 2.29, 2.34, 2.36]}, "largest_move_of_a_host_atom_Å": 2.96, "the_cell's_moment_μB": 0, "highest_filled_orbital": {"eV": -0.32, "percent_on_the_guest": 0}, "lowest_empty_orbital": {"eV": 2.53, "percent_on_the_guest": 28}}, "+2": {"nearest_atoms_Å": {"Se": [2.5, 2.64, 2.66, 3.03, 3.07], "Zn": [2.73, 2.74], "Mg": [2.83, 2.88]}, "largest_move_of_a_host_atom_Å": 0.42, "the_cell's_moment_μB": 0, "highest_filled_orbital": {"eV": -0.05, "percent_on_the_guest": 23}, "lowest_empty_orbital": {"eV": 2.73, "percent_on_the_guest": 26}}, "+1": {"nearest_atoms_Å": {"Se": [2.39, 2.41], "Zn": [2.4], "Mg": [2.95]}, "largest_move_of_a_host_atom_Å": 1.03, "the_cell's_moment_μB": 1, "moment_on_the_guest_μB": 0.16, "highest_filled_orbital": {"eV": 0.92, "percent_on_the_guest": 24}, "lowest_empty_orbital": {"eV": 1.76, "percent_on_the_guest": 25}}, "0": {"nearest_atoms_Å": {"Zn": [2.25], "Se": [2.4, 2.5], "Mg": [2.88]}, "largest_move_of_a_host_atom_Å": 1.02, "the_cell's_moment_μB": 0, "highest_filled_orbital": {"eV": 1.18, "percent_on_the_guest": 23}, "lowest_empty_orbital": {"eV": 3.18, "percent_on_the_guest": 16}}, "-2": {"nearest_atoms_Å": {"Zn": [2.27, 2.46], "Se": [2.48], "Mg": [2.75, 2.83]}, "largest_move_of_a_host_atom_Å": 1.75, "the_cell's_moment_μB": 0, "highest_filled_orbital": {"eV": 1.54, "percent_on_the_guest": 26}, "lowest_empty_orbital": {"eV": 3.45, "percent_on_the_guest": 2}}}}, "HSE06": {"moments_and_shares": "Hirshfeld's and Voronoi's, in our DFT code", "by_charge": {"+4": {"nearest_atoms_Å": {"Se": [2.28, 2.28, 2.32, 2.34]}, "largest_move_of_a_host_atom_Å": 2.95, "the_cell's_moment_μB": 0, "highest_filled_orbital": {"eV": -0.36, "percent_on_the_guest": 0}, "lowest_empty_orbital": {"eV": 3.22, "percent_on_the_guest": 19}}, "+2": {"nearest_atoms_Å": {"Se": [2.46, 2.6, 2.62, 3.01, 3.04], "Zn": [2.74, 2.76], "Mg": [2.84, 2.89]}, "largest_move_of_a_host_atom_Å": 0.45, "the_cell's_moment_μB": 0, "highest_filled_orbital": {"eV": 0.09, "percent_on_the_guest": 23}, "lowest_empty_orbital": {"eV": 3.39, "percent_on_the_guest": 22}}, "+1": {"nearest_atoms_Å": {"Se": [2.38, 2.4], "Zn": [2.42], "Mg": [2.95]}, "largest_move_of_a_host_atom_Å": 1.06, "the_cell's_moment_μB": 1, "moment_on_the_guest_μB": 0.32, "highest_filled_orbital": {"eV": 1.05, "percent_on_the_guest": 29}, "lowest_empty_orbital": {"eV": 2.33, "percent_on_the_guest": 30}}, "0": {"nearest_atoms_Å": {"Zn": [2.28], "Se": [2.4, 2.49], "Mg": [2.86]}, "largest_move_of_a_host_atom_Å": 1.03, "the_cell's_moment_μB": 0, "highest_filled_orbital": {"eV": 1.31, "percent_on_the_guest": 28}, "lowest_empty_orbital": {"eV": 3.79, "percent_on_the_guest": 15}}, "-2": {"nearest_atoms_Å": {"Zn": [2.3, 2.48], "Se": [2.47], "Mg": [2.75, 2.83]}, "largest_move_of_a_host_atom_Å": 1.73, "the_cell's_moment_μB": 0, "highest_filled_orbital": {"eV": 1.67, "percent_on_the_guest": 33}, "lowest_empty_orbital": {"eV": 4.02, "percent_on_the_guest": 3}}}}, "DD-RSH-CAM": {"moments_and_shares": "Hirshfeld's and Voronoi's, in our DFT code", "by_charge": {"+4": {"nearest_atoms_Å": {"Se": [2.27, 2.27, 2.31, 2.33]}, "largest_move_of_a_host_atom_Å": 2.96, "the_cell's_moment_μB": 0, "highest_filled_orbital": {"eV": -0.37, "percent_on_the_guest": 0}, "lowest_empty_orbital": {"eV": 3.94, "percent_on_the_guest": 19}}, "+2": {"nearest_atoms_Å": {"Se": [2.45, 2.59, 2.6, 2.99, 3.03], "Zn": [2.77, 2.78], "Mg": [2.84, 2.89]}, "largest_move_of_a_host_atom_Å": 0.46, "the_cell's_moment_μB": 0, "highest_filled_orbital": {"eV": 0.22, "percent_on_the_guest": 24}, "lowest_empty_orbital": {"eV": 4.13, "percent_on_the_guest": 23}}, "+1": {"nearest_atoms_Å": {"Se": [2.37, 2.38], "Zn": [2.45], "Mg": [2.95]}, "largest_move_of_a_host_atom_Å": 1.07, "the_cell's_moment_μB": 1, "moment_on_the_guest_μB": 0.34, "highest_filled_orbital": {"eV": 1.2, "percent_on_the_guest": 30}, "lowest_empty_orbital": {"eV": 3.1, "percent_on_the_guest": 31}}, "0": {"nearest_atoms_Å": {"Zn": [2.3], "Se": [2.39, 2.48], "Mg": [2.86]}, "largest_move_of_a_host_atom_Å": 1.05, "the_cell's_moment_μB": 0, "highest_filled_orbital": {"eV": 1.52, "percent_on_the_guest": 30}, "lowest_empty_orbital": {"eV": 4.55, "percent_on_the_guest": 16}}, "-2": {"nearest_atoms_Å": {"Zn": [2.32, 2.51], "Se": [2.46], "Mg": [2.74, 2.83]}, "largest_move_of_a_host_atom_Å": 1.72, "the_cell's_moment_μB": 0, "highest_filled_orbital": {"eV": 1.88, "percent_on_the_guest": 34}, "lowest_empty_orbital": {"eV": 4.82, "percent_on_the_guest": 3}}}}}, "structure": {"host": {"relaxed_in": "r²SCAN+rVV10", "relaxed_by": "our DFT code", "cell": {"a": 4.081, "c": 5.816}, "sites": [["Mg", "1a", 0, 0, 0], ["Zn", "1c", 0.5, 0.5, 0.5], ["Se", "2g", 0, 0.5, 0.2628]], "starting_structure": "an ordered model of a disordered alloy, made by putting other elements into a structure from the Materials Project or the Crystallography Open Database and relaxing it with the learned potential PET-OMat"}, "defect_in_r²SCAN+rVV10": {"supercell_vectors_Å": [[-4.081, -8.161, -5.816], [4.081, -8.161, 5.816], [-8.161, 4.081, 5.816]], "the_16_nearest_atoms_from_the_guest_by_charge_Å": {"+4": [["Se", -0.02, -1.89, 1.29], ["Se", -0.03, 1.89, 1.3], ["Se", 1.84, 0.01, -1.45], ["Se", -1.85, 0.01, -1.47], ["Mg", 0.02, 0.02, -3.15], ["Zn", 2.13, 1.94, 2.74], ["Zn", -2.17, -1.97, 2.7], ["Zn", 2.13, -1.94, 2.77], ["Zn", -2.15, 1.99, 2.8], ["Mg", -0.05, -4.09, -0.2], ["Mg", -0.04, 4.09, -0.17], ["Mg", -4.18, 0.04, -0.07], ["Mg", 4.18, -0.01, -0.08], ["Zn", 2.05, -2.34, -3.15], ["Zn", -2.12, -2.32, -3.14], ["Zn", -2.11, 2.36, -3.14]], "+2": [["Se", 0.18, 0.0, 2.49], ["Se", -1.79, 1.94, -0.13], ["Se", -1.81, -1.94, -0.13], ["Zn", 0.34, 2.37, 1.31], ["Zn", 0.32, -2.39, 1.3], ["Mg", -2.01, -0.01, -1.98], ["Mg", 2.23, -0.04, -1.82], ["Se", 2.26, 2.01, -0.19], ["Se", 2.24, -2.08, -0.19], ["Se", 0.15, -0.03, -3.33], ["Mg", -1.91, -0.03, 4.09], ["Zn", -3.96, 2.0, 1.22], ["Zn", -3.97, -2.04, 1.23], ["Mg", 2.31, -0.02, 4.06], ["Se", -3.92, -0.01, 2.57], ["Mg", -1.79, 4.01, -1.74]], "+1": [["Se", 0.14, 0.87, 2.22], ["Zn", 1.08, -2.03, 0.7], ["Se", -1.95, -1.29, -0.6], ["Mg", -1.8, 0.77, -2.21], ["Mg", 2.17, 0.6, -2.03], ["Zn", 0.27, 2.95, 0.82], ["Se", -1.79, 2.73, -0.54], ["Se", 2.86, -1.59, -0.8], ["Se", 2.29, 2.67, -0.54], ["Se", 0.25, 0.63, -3.71], ["Se", 0.36, -3.63, 2.21], ["Mg", -1.93, 0.69, 3.75], ["Zn", -3.97, -1.4, 0.81], ["Mg", -1.76, -3.37, -2.14], ["Mg", 2.31, 0.66, 3.65], ["Se", -3.81, 0.67, 2.06]], "0": [["Zn", 1.84, 0.92, -0.92], ["Se", 0.76, -2.17, 0.7], ["Se", -1.22, 0.25, -2.17], ["Mg", -0.95, 2.1, 1.73], ["Mg", -1.28, -1.6, 2.11], ["Se", 1.15, 2.93, 0.45], ["Zn", -3.33, 0.37, -0.91], ["Se", -3.21, -1.69, 0.44], ["Se", -1.12, 0.41, 3.66], ["Mg", 2.92, -1.64, 1.97], ["Se", -3.14, 2.42, 0.42], ["Zn", 1.03, -3.92, -0.94], ["Mg", -1.1, -1.72, -3.8], ["Se", 3.44, 0.58, -2.56], ["Mg", 3.09, 2.51, 1.98], ["Se", -0.99, -3.71, -2.25]], "-2": [["Zn", 0.48, -0.66, -2.12], ["Zn", -2.24, -0.31, -0.99], ["Se", 0.08, 2.47, -0.04], ["Mg", 2.08, 1.41, 1.12], ["Mg", -1.87, 1.63, 1.36], ["Se", 0.18, -2.88, -0.46], ["Mg", -1.68, -2.3, 1.21], ["Mg", 2.03, -2.2, 1.08], ["Se", -1.87, -0.39, 2.97], ["Se", 2.36, -0.42, 2.87], ["Se", -1.68, -0.59, -3.37], ["Se", -3.73, 1.63, -0.42], ["Zn", 0.28, -0.37, 4.18], ["Se", 2.53, -0.56, -3.36], ["Zn", 0.14, 3.9, -1.95], ["Se", -3.7, -2.37, -0.35]]}}}, "notes": {"on all the methods": ["Charges from +4 to −2 were calculated, in a supercell of 48 atoms whose images lie 10.8 Å apart. There, at one mean-value k-point, away from Γ, VASP relaxed 257 defect structures with PBEsol, and then, with r²SCAN+rVV10, the best at each charge that the defect held. A relaxation stops, often at its first step in the second functional, once it is predicted to gain under 4 meV more in the first or 8 meV in the second (16 after its first step), and that gain is counted. One that runs out of steps may have up to 50 meV left. The size correction (after Kumagai and Oba) uses a static permittivity of 7.8 to 8.1 by axis. Of the structures in PBEsol, 168 began from random places, at charges of +4, +3, +2, +1, 0, −1 and −2. An earlier best structure at each such charge was also relaxed further in PBEsol, towards a tolerance of 0.2 meV. Where PBEsol left other forms near the best there, the lowest few were relaxed in r²SCAN+rVV10 too. Last, 18 in PBEsol began from the best structure of a nearby charge. That stage found no clearly lower state that is counted. Since the first supercell's size can decide between close structures, eight more of them, at charges of +1, 0, −1 and −2, were relaxed in r²SCAN+rVV10 in a larger one too. So was one that came of relaxing a winner's structure at a nearby charge in the first supercell, at a charge of 0. For the charge −1 such a structure lies 0.18 eV (6% of HSE06's gap) below the earlier choice there, and 0.07 eV above it in the first supercell. It takes that one's place in both cells. For the charge −2 such a structure lies 0.21 eV (7% of HSE06's gap) below the earlier choice there, and 0.21 eV above it in the first supercell. It takes that one's place in both cells. A structure that was replaced didn't go on to the hybrids, in which it could be the lower.", "Only its likeliest places and some random ones were calculated, so a lower one may have been missed.", "A guest that takes a host atom's site, and leaves that atom between the others, can count as this defect too, but the search often misses such forms. The values aren't compared with those of the two as separate defects, which may cost less.", "At a charge of +4 it has in effect taken one Mg's site in the first supercell, so the atom without a site is the host's.", "Only the nearest neighbours are listed, so longer bonds may be left out.", "Every value leaves out spin–orbit coupling, which in r²SCAN+rVV10 narrows the host's gap by 0.12 eV (5%).", "The host was relaxed with its symmetry kept. On a coarser k-mesh that both codes took, VASP's gap with the supercell's PAW files differs from our DFT code's in HSE06 by −0.015 eV (−0.5%), and in DD-RSH-CAM by −0.023 eV (−0.6%).", "DD-RSH-CAM's share of exact exchange comes from the electronic permittivity in r²SCAN, and wasn't made self-consistent. Fitted to the screening in the random-phase approximation on r²SCAN's bands, its inverse range is 1.19 Å⁻¹.", "The search can still miss a lower structure. In 91 settled defects of a random sample, twelve further random starting structures at each charge that they held lowered the least energy at some Fermi level by over 0.1 eV in 11, in r²SCAN's first supercell. The median of those falls was 0.4 eV (17% of the gap), and the largest 1.9 eV. Counting unstable charges too, 27 of 424 states fell by over 0.1 eV. This record's search had one more round than was tested there, and how often that still misses a structure wasn't measured.", "To scale any error here, 0.1 eV is 3.4% of this crystal's gap in HSE06. The tests and other runs of ours that the methods' notes cite mostly used earlier builds of the programs."], "on r²SCAN+rVV10": ["Aligned by the mean electrostatic potential, HSE06's valence-band top lies 0.35 eV below r²SCAN+rVV10's, and its conduction-band bottom 0.18 eV above r²SCAN+rVV10's, whose gap is 2.42 eV with the supercell's settings. Unless it is said below, a deep level stays put while those edges move, so its depth changes by that edge's shift.", "With r²SCAN+rVV10, VASP also relaxed the states that are stable or nearly so in a larger supercell, of 96 atoms whose images lie 14.2 Å apart, and corrected them likewise. That changed their energies by +0.01 eV at +4, −0.04 eV at +3, 0.00 eV at +2, −0.01 eV at +1, −0.04 eV at 0, −0.05 eV at −1 and −0.12 eV at −2. The results include those changes, while the structures and the relaxation that follows a capture are the first cell's. Any other charge takes the change of the nearest one that was repeated, or of that one's earlier structure where the larger cell chose another. Counting from the valence-band top, and with the structures that the larger cell chose, the first cell alone gave (+4/+2) at 0.76 eV; (+2/+1) at 1.42 eV; (+1/0) at 1.61 eV; (0/−1) at 2.86 eV; (−1/−2) at 2.87 eV.", "The level (+4/+2) takes more than one electron at once (negative U), and there the charge +3 lies 0.25 eV higher. The level (0/−2) takes more than one electron at once, but there the charge −1 lies 0.02 eV higher, so near that a negative U isn't shown.", "At a charge of +2, it has 4 Se at 2.50 to 3.03 Å, 2 Zn at 2.73 Å and 2 Mg at 2.83 to 2.88 Å. At a charge of +1, with one unpaired electron and 66% of the atoms' spin on one Si, one Zn and one Se, it has 2 Se at 2.40 Å and 1 Zn at 2.40 Å, and one Zn atom has moved 1.0 Å away from it. At a charge of +4, it has 4 Se at 2.29 to 2.36 Å, and one Mg atom has moved 3.0 Å away from it. At a charge of 0, it has 1 Zn at 2.25 Å, 2 Se at 2.40 to 2.50 Å and 1 Mg at 2.88 Å, and one Zn atom has moved 1.0 Å away from it. At a charge of −2, it has 2 Zn at 2.27 to 2.46 Å, 1 Se at 2.48 Å and 2 Mg at 2.75 to 2.83 Å, and one Zn atom has moved 1.7 Å towards it.", "At a charge of +2 the defect can capture an electron from the conduction-band bottom, which frees 1.53 eV. Its luminescence isn't settled, since in one parabola the forces would account for under half of the relaxation within the cell (as where a bond forms or breaks, or more rarely where one k-point sets the two states' unlike orientations apart in energy). The atoms then move, by 10.9 amu^½ Å in mass-weighted distance. Any error in HSE06's gap passes into these energies.", "That near the conduction-band bottom, and at so high a charge, (0/−2) may not lie in the gap at all, given the error of the correction for the cell's size.", "With the Fermi level less than 0.23 eV above the valence-band top its energy is below zero, so it would form until it had pushed the Fermi level back.", "The size correction reaches 3.9 eV in the first supercell, so the energy at a charge of +4 and +3 is less sure. The level (0/−2) lies inside r²SCAN's own conduction band, and would leave the gap if it moved with that edge to HSE06's. The charge +1 is stable by only 0.09 eV, which is within this method's error, so it may not be stable at all. HSE06 often makes so wide a gap too narrow, by a few tenths of an eV or, in the widest, by over 2 eV, so levels may lie further from one edge or both than is given, and one just inside the true gap may be missed. The edges' error also passes into the formation energies of charged states, and of those with a shallow or localised carrier.", "The chemical potentials rest on energies at 0 K in r²SCAN+rVV10, by our DFT code, of the elements, the host and any competing phases, each relaxed within its symmetry and searched for lower magnetic states in small cells. Those phases were picked from lists of known and predicted crystals by earlier calculations and learned potentials' estimates, so one may have been missed. Unmeasured cells that seem to be only the host with a little of the guest weren't counted."], "on HSE06": ["Our DFT code then relaxed the perfect cell and seven of the defect's structures in HSE06, on the same lattice but without dispersion forces. The perfect cell's atoms moved by up to 0.01 Å, which gained 0.00 eV, and the defect's structures were given the same moves beforehand. The valence-band top and the gap of 2.94 eV are HSE06's by our DFT code for the crystal's own cell, whose atoms were relaxed likewise, but on a k-mesh and with its symmetry kept. That hardly changed the gap.", "At each structure's end our DFT code searched for a lower electronic state, with the net spin free. The atoms were held in that search, so it can miss a state that is lower only once they have moved. For the states that count it found none more than 0.03 eV lower.", "With r²SCAN+rVV10, VASP also relaxed the states that are stable or nearly so in a larger supercell, of 96 atoms whose images lie 14.2 Å apart, and corrected them likewise. That changed their energies by +0.01 eV at +4, −0.04 eV at +3, 0.00 eV at +2, −0.01 eV at +1, −0.04 eV at 0, −0.05 eV at −1 and −0.12 eV at −2. HSE06 wasn't run in that cell, and its energies at those charges are given the same changes. Any other charge takes the change of the nearest one that was repeated, or of that one's earlier structure where the larger cell chose another.", "As the Fermi level rises through the gap, the defect's charge goes from +4 to +2, then +1, then 0, then −2. (+4/+2) lies 0.80 eV above the valence-band top and 2.14 eV below the conduction-band bottom. It takes more than one electron at once (negative U), and there the charge +3 lies 0.35 eV higher. (+2/+1) lies 1.59 eV above the valence-band top and 1.35 eV below the conduction-band bottom. (+1/0) lies 1.60 eV above the valence-band top and 1.34 eV below the conduction-band bottom. (0/−2) lies 2.89 eV above the valence-band top and 0.05 eV below the conduction-band bottom. It takes more than one electron at once, but there the charge −1 lies 0.08 eV higher, so near that a negative U isn't shown.", "Counting from the valence-band top, the study from r²SCAN+rVV10's energies, in the same gap, has (+4/+2) at 0.76 eV; (+2/+1) at 1.41 eV; (+1/0) at 1.58 eV; (0/−2) at 2.82 eV.", "At a charge of +2, it has 3 Se at 2.46 to 2.62 Å, 2 Zn at 2.75 Å and 2 Mg at 2.84 to 2.89 Å. At a charge of +1, with one unpaired electron and 51% of the atoms' spin on one Si and one Zn, it has 2 Se at 2.39 Å and 1 Zn at 2.42 Å, and one Zn atom has moved 1.1 Å away from it. At a charge of +4, it has 4 Se at 2.28 to 2.34 Å, and one Mg atom has moved 3.0 Å away from it. At a charge of 0, it has 1 Zn at 2.28 Å, 2 Se at 2.40 to 2.49 Å and 2 Mg at 2.86 to 2.94 Å, and one Zn atom has moved 1.0 Å away from it. At a charge of −2, it has 2 Zn at 2.30 to 2.48 Å, 1 Se at 2.47 Å and 2 Mg at 2.75 to 2.83 Å, and one Zn atom has moved 1.7 Å towards it.", "The defect's own relaxation in HSE06 gained 0.01 eV at +4, 0.02 eV at +3, 0.02 eV at +2, 0.01 eV at +1, 0.01 eV at 0, 0.01 eV at −1 and 0.01 eV at −2.", "At a charge of +1 the defect can capture a hole from the valence-band top, which frees 1.59 eV. The atoms then move, by 11.4 amu^½ Å in mass-weighted distance, and give 1.18 eV to phonons, so the emission peaks at 0.41 eV. Of that relaxation, 0.11 eV is the correction for the cell's size, mostly for the ions' polarisation beyond it. The motion and its forces are only those within the cell. By the forces that set off that motion, the phonons' mean energy is 18 meV, and so the Huang–Rhys factor is 65. That makes the band 0.34 eV wide at half its height in the cold, and 0.59 eV at 300 K. The two states' parabolas cross 0.03 eV up, which is the classical barrier to capture without light. Any error in HSE06's gap passes into these energies. Stiff modes rule the phonons' mean energy, so the Huang–Rhys factor is a lower bound. By these energies so much of what the capture frees goes to phonons that it would hardly give light, so its peak and width are only for information. This hybrid's light, as it's calculated here, wasn't checked against measurement.", "That near the conduction-band bottom, and at so high a charge, (0/−2) may not lie in the gap at all, given the error of the correction for the cell's size.", "The charge +1 is stable by only 0.01 eV, which is within this method's error, so it may not be stable at all. HSE06 often makes so wide a gap too narrow, by a few tenths of an eV or, in the widest, by over 2 eV, so levels may lie further from one edge or both than is given, and one just inside the true gap may be missed."], "on DD-RSH-CAM": ["Our DFT code then relaxed the perfect cell and seven of the defect's structures in DD-RSH-CAM, on the same lattice but without dispersion forces. The perfect cell's atoms moved by up to 0.02 Å, which gained 0.04 eV, and the defect's structures were given the same moves beforehand. The valence-band top and the gap of 3.75 eV are DD-RSH-CAM's by our DFT code for the crystal's own cell, whose atoms were relaxed likewise, but on a k-mesh and with its symmetry kept. That widened the gap by 0.01 eV. DD-RSH-CAM's share of exact exchange falls from 100% at short range to 19% at long range, which is the inverse of the crystal's electronic permittivity, and is half way between at 0.4 Å.", "At each structure's end our DFT code searched for a lower electronic state, with the net spin free. The atoms were held in that search, so it can miss a state that is lower only once they have moved. For the states that count it found none more than 0.03 eV lower.", "With r²SCAN+rVV10, VASP also relaxed the states that are stable or nearly so in a larger supercell, of 96 atoms whose images lie 14.2 Å apart, and corrected them likewise. That changed their energies by +0.01 eV at +4, −0.04 eV at +3, 0.00 eV at +2, −0.01 eV at +1, −0.04 eV at 0, −0.05 eV at −1 and −0.12 eV at −2. DD-RSH-CAM wasn't run in that cell, and its energies at those charges are given the same changes. Any other charge takes the change of the nearest one that was repeated, or of that one's earlier structure where the larger cell chose another.", "As the Fermi level rises through the gap, the defect's charge goes from +4 to +2, then +1, then 0, then −2. (+4/+2) lies 1.23 eV above the valence-band top and 2.52 eV below the conduction-band bottom. It takes more than one electron at once (negative U), and there the charge +3 lies 0.34 eV higher. (+2/+1) lies 2.09 eV above the valence-band top and 1.66 eV below the conduction-band bottom. (+1/0) lies 2.09 eV above the valence-band top and 1.66 eV below the conduction-band bottom. (0/−2) lies 3.38 eV above the valence-band top and 0.37 eV below the conduction-band bottom. It takes more than one electron at once, but there the charge −1 lies 0.08 eV higher, so near that a negative U isn't shown.", "Counting from the valence-band top, the study from r²SCAN+rVV10's energies, in HSE06's gap of 2.9 eV, has (+4/+2) at 0.76 eV; (+2/+1) at 1.41 eV; (+1/0) at 1.58 eV; (0/−2) at 2.82 eV. That puts (+4/+2) 2.18 eV, (+2/+1) 1.53 eV, (+1/0) 1.36 eV and (0/−2) 0.12 eV below HSE06's conduction-band bottom.", "At a charge of +2, it has 3 Se at 2.45 to 2.60 Å, 2 Zn at 2.77 Å and 2 Mg at 2.84 to 2.89 Å. At a charge of +1, with one unpaired electron and 52% of the atoms' spin on one Si and one Zn, it has 2 Se at 2.38 Å and 1 Zn at 2.45 Å, and one Zn atom has moved 1.1 Å away from it. At a charge of +4, it has 4 Se at 2.27 to 2.33 Å, and one Mg atom has moved 3.0 Å away from it. At a charge of 0, it has 1 Zn at 2.30 Å, 2 Se at 2.39 to 2.48 Å and 2 Mg at 2.86 to 2.94 Å, and one Zn atom has moved 1.1 Å away from it. At a charge of −2, it has 2 Zn at 2.32 to 2.51 Å, 1 Se at 2.46 Å and 2 Mg at 2.74 to 2.83 Å, and one Zn atom has moved 1.7 Å towards it.", "The defect's own relaxation in DD-RSH-CAM gained 0.01 eV at +4, 0.02 eV at +3, 0.04 eV at +2, 0.02 eV at +1, 0.03 eV at 0, 0.03 eV at −1 and 0.03 eV at −2.", "At a charge of +1 the defect can capture a hole from the valence-band top, which frees 2.09 eV. The atoms then move, by 11.5 amu^½ Å in mass-weighted distance, and give 1.29 eV to phonons, so the emission peaks at 0.80 eV. Of that relaxation, 0.12 eV is the correction for the cell's size, mostly for the ions' polarisation beyond it. The motion and its forces are only those within the cell. By the forces that set off that motion, the phonons' mean energy is 18 meV, and so the Huang–Rhys factor is 70. That makes the band 0.36 eV wide at half its height in the cold, and 0.62 eV at 300 K. The two states' parabolas cross 0.12 eV up, which is the classical barrier to capture without light. Any error in DD-RSH-CAM's gap passes into these energies. Stiff modes rule the phonons' mean energy, so the Huang–Rhys factor is a lower bound. This hybrid's light, as it's calculated here, wasn't checked against measurement.", "The charge +1 is stable by only 0.01 eV, which is within this method's error, so it may not be stable at all."]}, "run_times": ["HSE06 single point, with a search for lower states, in our DFT code, 2 runs (48 to 49 atoms): 65 to 129 s each on 8 vCPUs (AMD EPYC).", "HSE06 relaxation, with a search for lower states, in our DFT code, 8 runs (48 to 49 atoms): 86 to 661 s each on 8 vCPUs (AMD EPYC, Intel Xeon).", "HSE06 band edges of the host in our DFT code (4 atoms): 5 s on 16 vCPUs (AMD EPYC).", "HSE06 relaxation of the host's own cell in our DFT code (4 atoms): 27 s on 8 vCPUs (Intel Xeon).", "HSE06 band edges of the host in our DFT code (4 atoms): 19 s on 8 vCPUs (Intel Xeon).", "DD-RSH-CAM single point, with a search for lower states, in our DFT code, 2 runs (48 to 49 atoms): 79 to 221 s each on 8 vCPUs (AMD EPYC).", "DD-RSH-CAM relaxation, with a search for lower states, in our DFT code, 8 runs (48 to 49 atoms): 173 to 729 s each on 8 vCPUs (AMD EPYC, Intel Xeon).", "DD-RSH-CAM band edges of the host in our DFT code (4 atoms): 6 s on 16 vCPUs (AMD EPYC).", "DD-RSH-CAM relaxation of the host's own cell in our DFT code (4 atoms): 16 s on 8 vCPUs (Intel Xeon).", "DD-RSH-CAM band edges of the host in our DFT code (4 atoms): 14 s on 8 vCPUs (Intel Xeon).", "HSE06 single point of a reference in our DFT code (2 atoms): 7 s on 8 vCPUs (AMD EPYC).", "r²SCAN+rVV10 single point, with a search for lower states, in our DFT code, 6 runs (48 to 49 atoms): 37 to 64 s each on 8 vCPUs (AMD EPYC).", "r²SCAN+rVV10 single point of a reference in our DFT code (2 atoms): 3 s on 8 vCPUs (AMD EPYC).", "G₀W₀ of the host in our DFT code (4 atoms): 22 s on 16 vCPUs (Intel Xeon).", "G₀W₀ of a doped supercell in our DFT code, 4 runs (49 atoms): 107 to 185 s each on 16 vCPUs (AMD EPYC)."]}